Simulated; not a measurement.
{"fragment": "Hf(NH3)F2", "formula": "HfH3NF2", "face": "HfN(100)", "about": "Part of a network of reactions for the thermal atomic layer deposition of HfN on itself. The slab was cut from the crystal at rev-vdW-DF2's lattice (a = 4.529 Å), and is 6.9 Å thick, with its lowest 50% of atoms held and Hf and N outermost. In rev-vdW-DF2 it had the lowest surface energy of 6 endings with the film's own formula, of 6 low-index faces that aren't polar, each in its smallest cell. In rev-vdW-DF2's tests of this slab with Cl, CO and an adatom, a finer k-mesh than the energies' moved an energy of adsorption by up to 0.02 eV (1.1%), a wider cell (where the site was the same) by 0.01 eV (0.6%), and more held layers by 0.07 eV (3.0%), where the percentages are of those energies' mean size. Its low work function can bring the program's warning of density in the vacuum, but 7.5 Å more vacuum moved the energies of NH₃, NH₂ and Br by at most 0.001 eV (0.1% of their binding). Vibrations are taken on a rigid slab, so by the reduced mass the stretch of a bond to one of its N, other than H's, can be a quarter or more too low.", "method": "Plane-wave PAW DFT. rev-vdW-DF2 made the structures and vibrations, from starts that learned potentials proposed, and r²SCAN+rVV10, optB88-vdW and RPBE are single points on those structures. optB88-vdW is close kin to rev-vdW-DF2, so their agreement shows little, and RPBE has no dispersion, so it binds large fragments too weakly. A star marks what is adsorbed. Each fragment is alone in its cell on a clean face, where a film that grows is crowded and rough. Energies are electronic, with no zero-point energy unless they say so. The slab is Hf40N40, with its lowest 40 atoms held, in a cell of 1.03 nm² by 25 Å, with a dipole correction. Its k-mesh is 2×2 shifted for structures and 3×3 for energies, which are extrapolated from a Gaussian smearing of 0.2 eV. Each energy had a search for lower electronic states. rev-vdW-DF2's also tested for a magnet, and the other methods have spin only where it found one. Free molecules and solids were relaxed in rev-vdW-DF2 too, in cells and meshes of their own, and each method has one cutoff for them and the slab. Atoms count as bonded within 1.22 times the sum of their covalent radii plus 0.1 Å, and hollows of different stacking aren't told apart. Wavenumbers are with the slab held still, so by the reduced mass the stretch of a bond to one of its atoms is too low, by up to about half where that atom is much the lighter.", "search": "The learned potential PET-MAD relaxed 112 starts, which were made by docking it at random sites. It then tried 64 changes to the lowest. Another learned potential relaxed 144 more starts. DFT relaxed 2 of the proposed structures.", "known_errors": ["Against 9 binding energies of H, O and small molecules on Ru, Rh and Ir, derived from measurements, the mean absolute error was 0.33 eV (29% of the mean size) in rev-vdW-DF2, 0.49 (43%) in r²SCAN+rVV10, 0.33 (29%) in optB88-vdW and 0.29 (25%) in RPBE. In rev-vdW-DF2, all of them were too strong. RPBE's error is mostly that of NH₃ and two alkanes, which it binds too weakly or not at all. In rev-vdW-DF2, 7 differences between them of over 0.2 eV (0.61 on average) were 25% off, and 100% had the right sign. So rev-vdW-DF2 missed our pass mark (0.2 eV and 25%, with differences under 50% off and 85% right in sign). Trends between faces are barely tested. No measured case had a halogen, a precursor or a large ligand, or was on Mo or a compound.", "In all 26 whole reactions that were checked against tabulated enthalpies (of metal halides, carbonyls and RuO₄), all four methods put the way from the gaseous precursor to the film too far uphill, by a mean 1.6 to 1.9 eV a molecule (47% to 57% of the mean size). Their spread doesn't show this error, and how it's shared among the steps is unknown.", "A random 75 early fragments were searched again, about three times as hard and from another seed. In rev-vdW-DF2 that found a state over 0.1 eV lower (3% of a mean formation energy) in 6 of them, by at most 0.8 eV. The larger ones among them had had about 50 to 65 starts on PET-MAD, where later ones have 112."], "first_starts_that_became_something_else_on_PET-MAD": {"HfF2* + NH3*": 1}, "formation_energy_eV": {"reaction": "Hf(solid) + 2 HF(g) + NH3(g) → Hf(NH3)F2* + H2(g)", "rev-vdW-DF2": -5.29, "r²SCAN+rVV10": -5.84, "optB88-vdW": -5.62, "RPBE": -4.25, "range": "1.59 eV, 30% of their mean size (0.55 eV without RPBE)", "signs": "agree"}, "in_rev-vdW-DF2": {"bonded": "Hf to 4 Hf and 1 N; F to 1 Hf (×2)", "bonds_to_the_slab_Å": {"Hf1–N(s)": [2.09], "Hf1–Hf(s)": [3.15, 3.15, 3.15, 3.15], "F2–Hf(s)": [2.27], "F3–Hf(s)": [2.27]}, "own_bonds_Å": {"Hf1–F2": 2.06, "Hf1–F3": 2.06, "Hf1–N4": 2.38, "N4–H5": 1.02, "N4–H6": 1.03, "N4–H7": 1.03}, "bader_charge_e": -0.26, "bader_charges_e": {"Hf1": 1.33, "F2": -0.8, "F3": -0.8, "N4": -1.1, "H5": 0.38, "H6": 0.38, "H7": 0.36}, "work_function_eV": {"clean": 2.87, "with_it": 1.96}, "d_band_centre_of_the_bonded_atoms_when_clean_eV": 1.44, "largest_move_of_a_slab_atom_Å": 0.11, "wavenumbers_cm-1": "40 47 66 81 87 141 150 151 241 268 304 426 438 442 511 1144 1585 1588 3291 3402 3439", "structure_Å": "Hf1 0.00 0.00 2.05; F2 -1.84 0.92 2.19; F3 1.84 -0.92 2.19; N4 0.01 0.02 4.43; H5 -0.93 0.02 4.83; H6 0.51 -0.79 4.82; H7 0.50 0.87 4.76; Hf(s) 1.04 2.08 -0.06; Hf(s) 2.08 -1.04 -0.06; Hf(s) -2.08 1.04 -0.06; Hf(s) -1.04 -2.08 -0.06; N(s) 0.00 0.00 -0.04"}, "doubts": ["Some of these results are doubtful; see the notes after them."], "notes_on_the_results": {"doubts": ["In DFT 1 of its 2 starts didn't stay whole, and the lowest of those became HfF2* + NH3*, so this minimum may be a high and short-lived one, whose energy is no guide to how strongly the face binds it."]}, "run_times": ["a search for a fragment's poses with the learned potential PET-MAD (87 atoms): 332 s on 16 vCPUs (AMD EPYC).", "relaxations with a learned potential, and not DFT (87 atoms): 10 s on one shared H100.", "rev-vdW-DF2 relaxation of a slab, 3 runs (80 to 87 atoms): 41 to 524 s each on 16 vCPUs (AMD EPYC, Intel Xeon).", "rev-vdW-DF2 single point on a slab, with a search for lower electronic states, 3 runs (80 to 87 atoms): 50 to 641 s each on 16 vCPUs (AMD EPYC, Intel Xeon).", "r²SCAN+rVV10 single point on a slab, with a search for lower electronic states, 2 runs (80 to 87 atoms): 185 to 196 s each on 16 vCPUs (AMD EPYC).", "optB88-vdW single point on a slab, with a search for lower electronic states, 2 runs (80 to 87 atoms): 68 to 248 s each on 16 vCPUs (AMD EPYC, Intel Xeon).", "RPBE single point on a slab, with a search for lower electronic states, 2 runs (80 to 87 atoms): 60 to 180 s each on 16 vCPUs (AMD EPYC, Intel Xeon).", "rev-vdW-DF2 force constants of an adsorbate by finite differences in the DFT code, 2 runs (87 atoms): 463 to 536 s each on 16 vCPUs (AMD EPYC)."]}